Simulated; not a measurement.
{"formula": "C15H15NO4", "space_group": "P-1", "property": "Bader charges", "method": {"name": "r²SCAN+rVV10, with Bader's analysis of the density", "program": "our DFT code", "known_error": "In our tests on over 100 crystals, our DFT code's and VASP's mean charges of an element differed by 0.01 e in the median, and by about 0.3 e at most, in perchlorates, where our DFT code's match a calculation with all the electrons."}, "notes": ["Sites are numbered by element in the order of the structure's list, and are given only where an element's atoms differ by 0.05 e or more.", "A Bader charge is not an oxidation state: in a salt it's usually smaller, and in an alloy it also counts how the atoms share the space.", "Our own script averages the atoms' charges, and gives any maximum of the density on a bond between two like atoms of a non-metal or metalloid to those atoms."], "caution": "The crystal's structure or ground state is in some doubt; see the notes after the results.", "structure": {"cell": {"a": 7.039, "b": 7.683, "c": 11.949, "alpha": 101.95, "beta": 89.43, "gamma": 97.59}, "sites": [["C", "2i", 0.0338, 0.3498, 0.0979], ["C", "2i", 0.0632, 0.3739, 0.2237], ["C", "2i", 0.1543, 0.5506, 0.2904], ["C", "2i", 0.1779, 0.5743, 0.4089], ["C", "2i", 0.1914, 0.1409, 0.6781], ["C", "2i", 0.2334, 0.1718, 0.7954], ["C", "2i", 0.2492, 0.2757, 0.6189], ["C", "2i", 0.2552, 0.7409, 0.4709], ["C", "2i", 0.2871, 0.8389, 0.2933], ["C", "2i", 0.3096, 0.9433, 0.1034], ["C", "2i", 0.3103, 0.8763, 0.4119], ["C", "2i", 0.3307, 0.3357, 0.8516], ["C", "2i", 0.3518, 0.9821, 0.2284], ["C", "2i", 0.3462, 0.4404, 0.6734], ["C", "2i", 0.3862, 0.4697, 0.7906], ["H", "2i", 0.0782, 0.2224, 0.0545], ["H", "2i", 0.12, 0.6579, 0.9186], ["H", "2i", 0.1132, 0.0139, 0.6354], ["H", "2i", 0.1156, 0.9361, 0.8078], ["H", "2i", 0.1337, 0.4624, 0.4494], ["H", "2i", 0.1094, 0.4604, 0.0649], ["H", "2i", 0.1544, 0.9142, 0.0894], ["H", "2i", 0.218, 0.2513, 0.5277], ["H", "2i", 0.273, 0.7655, 0.5631], ["H", "2i", 0.3669, 0.0554, 0.0653], ["H", "2i", 0.3655, 0.3588, 0.9422], ["H", "2i", 0.3703, 1.0097, 0.4551], ["H", "2i", 0.3677, 0.8216, 0.0616], ["H", "2i", 0.3941, 0.5441, 0.6264], ["H", "2i", 0.4939, 0.2866, 0.2017], ["O", "2i", 0.011, 0.252, 0.2743], ["O", "2i", 0.1834, 0.0449, 0.8577], ["O", "2i", 0.4346, 0.1269, 0.2802], ["O", "2i", 0.4806, 0.6266, 0.8492], ["N", "2i", 0.2084, 0.68, 0.2332]], "relaxed_in": "r²SCAN+rVV10", "starting_structure": "a measured one from the Crystallography Open Database"}, "values": {"mean_charges_e": {"C": 0.26, "H": 0.15, "O": -1.21, "N": -1.25}, "charges_of_unlike_sites_e": {"C1": -0.06, "C2": 0.98, "C3": 0.58, "C4": -0.03, "C5": -0.04, "C6": 0.54, "C7": -0.05, "C8": -0.01, "C9": 0.57, "C10": -0.06, "C11": -0.03, "C12": -0.01, "C13": 0.99, "C14": -0.04, "C15": 0.54, "H1": 0.07, "H2": 0.07, "H3": 0.05, "H4": 0.63, "H5": 0.09, "H6": 0.08, "H7": 0.08, "H8": 0.03, "H9": 0.1, "H10": 0.06, "H11": 0.08, "H12": 0.1, "H13": 0.08, "H14": 0.04, "H15": 0.64}, "mean_basin_volumes_Å3": {"C": 9.5, "H": 5.6, "O": 17.5, "N": 14.6}}, "ground_state": {"method": "r²SCAN+rVV10", "program": "our DFT code", "energy_above_hull_meV_per_atom": 198, "magnetic_order": "none"}, "notes_on_the_results": {"notes": ["The remaining notes are on the crystal's structure and ground state.", "Its volume ends 9% smaller than in the measured structure from which it began. The calculation leaves out thermal and zero-point expansion.", "In our tests on crystals of molecules, so narrow a gap in r²SCAN+rVV10 was typically 25 to 40% narrower than HSE06's, which may itself be too narrow."]}, "run_times": {"this_property": ["Our DFT code, r²SCAN+rVV10 single point with Bader charges (70 atoms, 72 k-points): 74 s on 16 vCPUs (Intel Xeon)."]}}